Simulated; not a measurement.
{"formula": "ScSi", "space_group": "Cmcm", "property": "relaxed structure and ground state", "method": {"name": "vdW-DF2", "program": "VASP 6.6.1", "in_general": "The crystal is relaxed with density functional theory in VASP, a plane-wave PAW code, using vdW-DF2, a nonlocal van der Waals functional, with spin. DFT starts from a learned potential's guess (PET-MAD or PET-OMat) where that lies near the starting structure, and from the starting structure too where the guess goes far. A few collinear magnetic orders are tried wherever a moment survives, and the relaxation keeps the starting symmetry unless such an order lowers it. All this is at 0 K, for perfectly ordered crystals, without zero-point energy, spin–orbit coupling or a Hubbard U. VASP gives the energies, forces and stresses, and our own optimiser moves the atoms and the cell, with the stress corrected for the finite cutoff."}, "values": {"volume_Å3_per_atom": 18.91, "density_g_per_cm3": 3.21, "formation_energy_eV_per_atom": -0.62, "band_gap_eV": 0.0, "magnetic_order": "none"}, "structure": {"cell": {"a": 4.061, "b": 10.011, "c": 3.721}, "sites": [["Sc", "4c", 0, 0.138, 0.25], ["Si", "4c", 0, 0.4169, 0.25]], "relaxed_in": "vdW-DF2", "starting_structure": "a calculated one from the Materials Project", "before_relaxation": {"space_group": "Cmcm", "cell": {"a": 3.994, "b": 9.907, "c": 3.667}, "sites": [["Sc", "4c", 0, 0.1392, 0.25], ["Si", "4c", 0, 0.4194, 0.25]]}}, "notes_on_the_results": {"notes": ["Relaxed ScSi: space group Cmcm, 4 atoms in the primitive cell, 18.91 Å³ per atom, 3.21 g/cm³", "Neighbours: Sc has 7 Si (1 at 2.79, 4 at 2.81 and 2 at 3.00 Å) and 6 Sc (2 at 3.33 and 4 at 3.55 Å). Si has 2 Si at 2.50 Å (96° apart) and 7 Sc (1 at 2.79, 4 at 2.81 and 2 at 3.00 Å).", "Formation energy: −0.620 eV per atom, from hcp Sc (space group P6_3/mmc) and Si (space group Fd-3m).", "Magnetism: no moments. No lower state came from starting with parallel spins.", "Band gap (vdW-DF2): none, so it is a metal. The density of states at the Fermi level, averaged over about 0.1 eV, is 0.56 per eV per atom."]}, "run_times": {"this_calculation": ["VASP, vdW-DF2 single point, 3 runs (4 atoms, light settings): from 17 s (336 k-points) to 47 s (336 k-points, spin-polarised) on 16 vCPUs, summing to 85 s.", "The learned potential PET-OMat, finite-difference Hessian to precondition DFT's relaxation, 2 runs (4 atoms): 6 to 10 s each on 4 vCPUs (AMD EPYC).", "VASP, vdW-DF2 relaxation, 2 runs (4 atoms): 87 s (240 k-points, 4 steps) and 7.4 min (1,440 k-points, 3 steps) on 16 vCPUs.", "VASP, vdW-DF2 single point with band energies (4 atoms, 576 k-points, bands at 250 k-points): 87 s on 16 vCPUs (AMD EPYC).", "Together these used 3.1 vCPU-hours."]}}